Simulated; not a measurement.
{"formula": "GaTiV2O6", "space_group": "R3", "property": "electric field gradients and quadrupole couplings", "method": {"name": "r²SCAN+U (U = 1.4 eV on Ti and 1 eV on V)", "program": "dft", "known_error": "In our tests on 74 crystals, none a known magnet or with a U, 83 quadrupole couplings lay typically 10% from the measured ones, but small ones can be far off, and in four salts with nearly degenerate d orbitals Fe's Mössbauer splittings were mostly 1.6 to 3 times too large."}, "notes": ["The gradients are for atoms at rest. Vzz is the tensor's principal value of largest size. A coupling is the size of eQVzz/h, for the isotope's tabulated quadrupole moment Q (Stone, IAEA, INDC(NDS)-0833, 2021). A site's number counts its element's sites in the structure's order.", "The gradients are those of the magnetic state, whose order, uneven filling of the orbitals or slight distortion can give a site a gradient or an asymmetry that the structure's symmetry forbids. Where it makes a site's atoms differ, the largest is given. An NQR line leaves out the hyperfine field of that order, which would split it.", "The remaining notes are on the crystal's structure and ground state.", "In our tests on oxides, the gap in r²SCAN with a U missed measured ones by 0.5 eV on average, and was about as often too wide as too narrow.", "r²SCAN+U can choose the wrong magnetic order, or give one to a crystal that really has none."], "caution": "Some of these results are doubtful; see the notes after them.", "values": {"sites": {"Ga": {"Vzz_1e21_V_per_m2": 4.19, "asymmetry": 0.0, "Vzz_axis": "along c", "isotope": "69Ga", "quadrupole_coupling_size_MHz": 17.3, "highest_NQR_line_MHz": 8.65}, "Ti": {"Vzz_1e21_V_per_m2": 0.63, "asymmetry": 0.0, "isotope": "49Ti", "quadrupole_coupling_size_MHz": 3.74, "highest_NQR_line_MHz": 0.801}, "V1": {"Vzz_1e21_V_per_m2": 8.45, "asymmetry": 0.0, "isotope": "51V", "quadrupole_coupling_size_MHz": 10.6, "highest_NQR_line_MHz": 2.28}, "V2": {"Vzz_1e21_V_per_m2": 0.37, "asymmetry": 0.0, "isotope": "51V", "quadrupole_coupling_size_MHz": 0.466, "highest_NQR_line_MHz": 0.1}, "O1": {"Vzz_1e21_V_per_m2": -3.14, "asymmetry": 0.41, "isotope": "17O", "quadrupole_coupling_size_MHz": 1.94, "highest_NQR_line_MHz": 0.564}, "O2": {"Vzz_1e21_V_per_m2": 4.61, "asymmetry": 0.93, "isotope": "17O", "quadrupole_coupling_size_MHz": 2.86, "highest_NQR_line_MHz": 0.764}}}, "structure": {"cell": {"a": 5.056, "c": 13.846}, "sites": [["Ga", "3a", 0, 0, 0], ["Ti", "3a", 0, 0, 0.4986], ["V", "3a", 0, 0, 0.2951], ["V", "3a", 0, 0, 0.7943], ["O", "9b", 0.0275, 0.6794, 0.5624], ["O", "9b", 0.0431, 0.3583, 0.0597]], "relaxed_in": "r²SCAN+U (U = 1.4 eV on Ti and 1 eV on V)", "starting_structure": "a calculated one from the Alexandria database"}, "ground_state": {"method": "r²SCAN+U", "program": "dft", "energy_above_hull_meV_per_atom": 62, "magnetic_order": "antiferromagnetic"}, "notes_on_the_results": {"notes": ["By Löwdin's projections, Ga's p orbital along the axis of Vzz holds 0.44 electrons, and the two across it 0.46 each on average. These counts move charge from anions to cations, so they compare only between sites with like neighbours, and to about 0.03 electron. In our tests an imbalance of under 0.2 electron followed the gradient poorly.", "Where the asymmetry is near 1, Vzz's sign and axis say little.", "The remaining notes are on the crystal's structure and ground state.", "The electrons with a U may settle in several states, and this is the lowest that a search found in this cell."]}, "run_times": {"this_property": ["r²SCAN+U single point with electric field gradients (20 atoms, 256 k-points, spin-polarised): 21 s on 16 vCPUs (AMD EPYC).", "r²SCAN+U single point (20 atoms, 256 k-points, spin-polarised): 27 s on 16 vCPUs (AMD EPYC).", "Together these used 13 vCPU-minutes."]}}